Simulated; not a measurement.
{"fragment": "Mo((CH3)3CN)2(N(CH3)2)2", "formula": "MoC12H30N4", "covered_by": "O*, 13 in the cell, or 7.8 a nm²", "face": "Mo(321)", "about": "Part of a network of reactions for the thermal atomic layer deposition of Mo on itself. The slab was cut from the crystal at rev-vdW-DF2's lattice (a = 3.149 Å), and is 8.2 Å thick, with its lowest 45% of atoms held. It has narrow (110) terraces, between close-packed steps. In rev-vdW-DF2's tests of this slab with Cl, CO and an adatom, a finer k-mesh than the energies' moved an energy of adsorption by up to 0.02 eV (0.9%), a wider cell (where the site was the same) by 0.010 eV (0.5%), and more held layers by 0.007 eV (0.4%), where the percentages are of those energies' mean size.", "method": "Plane-wave PAW DFT in our DFT code. rev-vdW-DF2 made the structures and vibrations, from starts that learned potentials proposed, and r²SCAN+rVV10, optB88-vdW and RPBE are single points on those structures. optB88-vdW is close kin to rev-vdW-DF2, so their agreement shows little. RPBE has no dispersion, so it binds large fragments too weakly, to the slab and to each other. A star marks what is adsorbed. Energies are electronic, with no zero-point energy unless they say so. PET-MAD ran with D3 dispersion. The slab is Mo99, with its lowest 45 atoms held, in a cell of 1.67 nm² by 30 Å, with a dipole correction. Its k-mesh is 2×2 shifted for structures and 2×2 shifted for energies, which are extrapolated from a Gaussian smearing of 0.2 eV. Each energy had a search for lower electronic states. rev-vdW-DF2's also tested for a magnet, and the other methods have spin only where it found one. In a bond or a structure the slab's atoms are marked (s) and the layer's (l), and z is from the slab's highest atom under the layer alone. Atoms count as bonded within 1.22 times the sum of their covalent radii plus 0.1 Å, and hollows of different stacking aren't told apart. Wavenumbers are with the slab held still, so by the reduced mass the stretch of a bond to one of its atoms is too low, by up to about half where that atom is much the lighter. The layer is held still too, so the stretch of a heavy atom's bond to one of its light atoms can be several times too low. The layer's copies are spectators, and whatever the equation names is added to them. Every structure has that same count, which stay whole on the slab but are arranged anew, and its energy is taken against the layer alone, as its own search arranged it, which needn't be the lowest way. What is added can squeeze the spectators into the rest of a small cell, which can cost more than on a wide face at this coverage. Only a metal atom that is added, bare or in a complex, may bond to spectators, and not if one of its ligands is their like. Any other bond to one counts as another species, and so as another step. Whether such a layer would form, or last at a process's temperature, isn't tested here.", "the_layer_alone_in_rev-vdW-DF2": {"copies_by_their_bonds": {"O to 3 Mo": 13}}, "known_errors": ["Against 9 binding energies of H, O and small molecules on Ru, Rh and Ir, derived from measurements, the mean absolute error was 0.33 eV (29% of the mean size) in rev-vdW-DF2, 0.49 (43%) in r²SCAN+rVV10, 0.33 (29%) in optB88-vdW and 0.29 (25%) in RPBE. In rev-vdW-DF2, all of them were too strong. RPBE's error is mostly that of NH₃ and two alkanes, which it binds too weakly or not at all. In rev-vdW-DF2, 7 differences between them of over 0.2 eV (0.61 on average) were 25% off, and 100% had the right sign. So rev-vdW-DF2 missed our pass mark (0.2 eV and 25%, with differences under 50% off and 85% right in sign). Trends between faces are barely tested. No measured case had a halogen, a precursor or a large ligand, or was on Mo or a compound.", "In all 26 whole reactions that were checked against tabulated enthalpies (of metal halides, carbonyls and RuO₄), all four methods put the way from the gaseous precursor to the film too far uphill, by a mean 1.6 to 1.9 eV a molecule (47% to 57% of the mean size). Their spread doesn't show this error, and how it's shared among the steps is unknown.", "That check is of clean faces. Among spectators only two values were checked, water's binding among O on Ru and CO's barrier to burning among O on Rh (with 0.44 of a layer, against the measured 0.5), and the mean absolute error was 0.18 eV (20% of the mean size) in rev-vdW-DF2, 0.33 (37%) in r²SCAN+rVV10, 0.18 (21%) in optB88-vdW and 0.27 (30%) in RPBE. These are too few for a pass.", "A lower arrangement may exist. A fragment that is no step's reactant has seldom had such a start.", "Of 161 random states and tops on covered faces, a search twice as long from another seed found one lower by over 0.1 eV for 29 (18%), by 1.12 eV at most, and only a higher one for 25. It found one for 1 of the 2 that had none.", "In 14 random cases with no spin in the narrower cells, VASP's r²SCAN+rVV10 gave the saddles' heights over their two ends within 0.008 eV of this program's on average (1.0% of their mean size), and 0.04 eV at worst."], "search": "The learned potential PET-MAD relaxed 56 starts, and then 48 changes to the lowest. The starts brought the free molecule down onto the layer or into a hole in it, or took its poses from the clean face, so a lower form may lie behind a barrier. One more had DFT's state on the clean face, held while the spectators settled. Some were set aside, as it broke up (8 starts). Another learned potential relaxed the lowest again. DFT relaxed 6 of the proposed structures. The given state is from one that was taken from the path of a step.", "reaction": "Mo((CH3)3CN)2(N(CH3)2)2(g) → Mo((CH3)3CN)2(N(CH3)2)2*", "its_energy_eV": {"covered": {"rev-vdW-DF2": -2.63, "r²SCAN+rVV10": -3.25, "optB88-vdW": -2.96, "RPBE": 1.54, "range": "4.79 eV, 185% of their mean size (0.62 eV without RPBE)", "signs": "differ, but only by RPBE's"}, "clean": {"rev-vdW-DF2": -4.97, "r²SCAN+rVV10": -5.71, "optB88-vdW": -4.96, "RPBE": -0.73}}, "rise_from_the_clean_face_eV": {"rev-vdW-DF2": 2.34, "r²SCAN+rVV10": 2.46, "optB88-vdW": 2.0, "RPBE": 2.27, "range": "0.46 eV, 20% of their mean size (0.46 eV without RPBE)", "signs": "agree"}, "entrance": "PET-MAD pressed the molecule through the layer onto the slab and lifted it off in several ways, and DFT relaxed only the highest point of the lowest one or two, with the height of its centre held and springs that keep its bonds from stretching far, which can raise it. A point whose layer then moved by over 0.8 Å is passed over, so the easiest way in may be lower. It lay 2.9 Å from the slab, and at -0.58 eV against the free molecule in rev-vdW-DF2. So no clear barrier over the gas was seen, but the potential may hide one further in.", "in_rev-vdW-DF2": {"bonded": "Mo to 4 Mo; N to 2 Mo (×2); N to 1 Mo", "bonded_on_the_clean_face": "Mo to 5 Mo; N to 1 Mo (×4); C to 1 Mo; H to 1 Mo", "bonds_to_the_slab_Å": {"Mo1–Mo(s)": [2.5, 2.68, 3.0, 3.41], "N15–Mo(s)": [2.02, 2.22], "N29–Mo(s)": [2.01, 2.17], "N34–Mo(s)": [2.27]}, "own_bonds_Å": {"C2–C6": 1.53, "C6–C7": 1.54, "C6–C11": 1.54, "Mo1–N15": 2.17, "C6–N15": 1.52, "C16–C20": 1.54, "C20–C21": 1.54, "C20–C25": 1.54, "Mo1–N29": 2.15, "C20–N29": 1.5, "Mo1–N34": 2.25, "C30–N34": 1.47, "N34–C35": 1.47, "Mo1–N43": 1.97, "C39–N43": 1.45, "N43–C44": 1.46}, "bader_charge_e": -1.21, "bader_charges_e": {"Mo1": 1.26, "C2": 0.02, "C6": 0.31, "C7": 0.01, "C11": 0.01, "N15": -1.16, "C16": 0.02, "C20": 0.33, "C21": -0.05, "C25": 0.01, "N29": -1.18, "C30": 0.28, "N34": -1.1, "C35": 0.31, "C39": 0.32, "N43": -1.04, "C44": 0.32}, "work_function_eV": {"the_layer_alone": 4.84, "with_it": 3.97}, "wavenumbers_cm-1": "57 68 73 82 88 99 123 131 137 142 155 155 169 183 189 192 203 207 215 223 230 238 242 247 251 265 272 278 288 292 302 309 326 336 338 368 379 384 401 416 419 476 483 507 509 516 536 574 617 752 759 844 876 881 884 889 900 901 915 916 930 986 993 999 1001 1003 1019 1047 1055 1090 1095 1104 1131 1132 1141 1185 1187 1190 1196 1198 1218 1323 1325 1340 1342 1347 1364 1369 1373 1375 1387 1395 1399 1401 1407 1408 1412 1413 1416 1422 1423 1429 1431 1434 1435 1440 1444 1447 1453 1460 1471 2683 2801 2843 2867 2872 2877 2906 2913 2921 2923 2933 2945 2951 2951 2960 2964 2977 2979 2984 2991 3000 3006 3022 3026 3034 3059 3060 3060 3082 3092", "to_the_nearest_spectators_Å": ["H33–O(l) 2.18", "H41–O(l) 2.22", "H24–O(l) 2.54"], "structure_Å": "Mo1 0.00 0.00 1.72; C2 0.24 2.66 4.18; H3 0.54 1.63 4.44; H4 -0.85 2.74 4.20; H5 0.63 3.33 4.97; C6 0.85 3.07 2.84; C7 2.37 3.12 3.07; H8 2.92 3.36 2.14; H9 2.63 3.93 3.78; H10 2.76 2.17 3.44; C11 0.37 4.48 2.44; H12 -0.69 4.49 2.16; H13 0.52 5.19 3.27; H14 0.95 4.86 1.58; N15 0.58 2.09 1.72; C16 -3.04 2.71 2.80; H17 -3.59 3.08 1.93; H18 -3.57 3.03 3.71; H19 -2.05 3.19 2.78; C20 -2.94 1.18 2.76; C21 -4.37 0.67 2.47; H22 -5.08 1.06 3.22; H23 -4.45 -0.43 2.52; H24 -4.74 1.06 1.50; C25 -2.50 0.57 4.10; H26 -1.44 0.76 4.31; H27 -2.66 -0.51 4.11; H28 -3.09 1.01 4.93; N29 -2.02 0.74 1.66; C30 0.11 -3.15 1.99; H31 0.08 -3.35 3.07; H32 -0.20 -4.10 1.48; H33 1.13 -2.88 1.70; N34 -0.84 -2.08 1.63; C35 -2.09 -2.45 2.30; H36 -2.89 -1.73 2.10; H37 -2.44 -3.44 1.97; H38 -1.94 -2.50 3.40; C39 3.01 -0.31 2.69; H40 3.25 0.40 1.89; H41 3.52 -1.26 2.47; H42 3.42 0.08 3.64; N43 1.58 -0.51 2.79; C44 1.22 -1.11 4.06; H45 1.51 -0.45 4.91; H46 0.13 -1.28 4.14; H47 1.73 -2.08 4.20; Mo(s) -1.08 -1.59 -0.58; Mo(s) 1.22 -0.30 -0.64; Mo(s) -2.96 0.03 0.03; Mo(s) -0.87 1.69 0.09; Mo(s) 1.61 2.59 0.06; O(l) 2.16 -2.18 -0.09; O(l) 4.26 -3.12 1.51; O(l) -6.61 0.52 -0.13"}, "doubts": ["Some of these results are doubtful; see the notes after them."], "notes_on_the_results": {"doubts": ["On PET-MAD 8 of 56 starts of Mo((CH3)3CN)2(N(CH3)2)2* broke up, so it may split where it reaches the slab, as most of those starts put it in a ready hole in the layer. Its state is only the lowest that stayed whole.", "In rev-vdW-DF2 3 of 7 starts of Mo((CH3)3CN)2(N(CH3)2)2* on the clean face didn't stay as they were. The lowest of those became Mo((CH3)3CN)2(N(CH3)2)* + N(CH3)2*, 1.67 eV below the given state, which may be short-lived."]}, "run_times": ["a search for a fragment's layers with the learned potential PET-MAD (139 atoms): 3,742 s on 16 vCPUs (AMD EPYC).", "anneals by molecular dynamics, and relaxations with a learned potential, and not DFT (112 atoms): 107 s on one shared H100.", "relaxations with a learned potential, and not DFT, 2 runs (112 to 159 atoms): 1 to 2 s each on one shared H100.", "rev-vdW-DF2 relaxation of a slab in our DFT code, 11 runs (112 to 159 atoms): 113 to 3,762 s each on 16 vCPUs (AMD EPYC, Intel Xeon).", "rev-vdW-DF2 single point on a slab in our DFT code, with a search for lower electronic states, 7 runs (112 to 159 atoms): 91 to 1,350 s each on 16 vCPUs (AMD EPYC, Intel Xeon).", "a search for a fragment's poses with the learned potential PET-MAD (146 atoms): 4,624 s on 16 vCPUs (Intel Xeon).", "a search for a fragment's poses among spectators with the learned potential PET-MAD (159 atoms): 2,274 s on 16 vCPUs (AMD EPYC).", "a search for spectators' places around a held fragment with the learned potential PET-MAD (159 atoms): 250 s on 16 vCPUs (Intel Xeon).", "r²SCAN+rVV10 single point on a slab in our DFT code, with a search for lower electronic states, 4 runs (112 to 159 atoms): 316 to 1,442 s each on 16 vCPUs (AMD EPYC, Intel Xeon).", "optB88-vdW single point on a slab in our DFT code, with a search for lower electronic states, 4 runs (112 to 159 atoms): 69 to 152 s each on 16 vCPUs (AMD EPYC, Intel Xeon).", "RPBE single point on a slab in our DFT code, with a search for lower electronic states, 4 runs (112 to 159 atoms): 65 to 147 s each on 16 vCPUs (AMD EPYC).", "rev-vdW-DF2 force constants of an adsorbate by finite differences in our DFT code, 8 runs (159 atoms): 1,698 to 2,430 s each on 16 vCPUs (AMD EPYC, Intel Xeon).", "rev-vdW-DF2 relaxation with a molecule's height held in our DFT code, with the learned potential PET-MAD choosing the steps, 2 runs (159 atoms): 868 to 1,115 s each on 16 vCPUs (Intel Xeon)."]}